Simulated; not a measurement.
{"formula": "AgBSe2", "space_group": "P2_1", "property": "band gap under pressure", "method": {"name": "r²SCAN+rVV10, from cells of slightly less and more volume with the shape and atoms relaxed, at 0 K", "program": "dft", "known_error": "In our tests of r²SCAN on nine mostly stiff crystals without moments, the gap's dE/d ln V was on average 1.0 eV from the measured one and its dE/dP 7 meV per GPa, though a soft crystal's error per GPa can be many times that."}, "notes": ["Its molecules, chains or layers are only weakly bound to one another, so the modulus, and any slope per GPa, is rough.", "The remaining notes are on the crystal's structure and ground state.", "r²SCAN+rVV10 puts Cu's and Ag's filled d levels too high, so such a compound's gap is typically 0.6 to 1.1 eV too narrow, and can close."], "caution": "The crystal's structure or ground state is in some doubt; see the notes after the results.", "structure": {"cell": {"a": 5.525, "b": 4.238, "c": 7.32, "beta": 94.06}, "sites": [["Ag", "2a", 0.0742, 0, 0.1395], ["B", "2a", 0.0904, 0.8526, 0.6363], ["Se", "2a", 0.2084, 0.6208, 0.4152], ["Se", "2a", 0.3079, 0.8602, 0.8522]], "relaxed_in": "r²SCAN+rVV10", "starting_structure": "a calculated one from the Alexandria database"}, "values": {"gap_slope_with_pressure_meV_per_GPa": -138, "gap_slope_with_log_volume_eV": 2.69, "least_direct_gap_slope_with_log_volume_eV": 2.88, "hydrostatic_bulk_modulus_GPa": 19.5}, "ground_state": {"method": "r²SCAN+rVV10", "program": "dft", "energy_above_hull_meV_per_atom": 104, "band_gap_eV": 1.22, "magnetic_order": "none"}, "notes_on_the_results": {"notes": ["With 2% less and more volume (steps of 0.02 in ln V), and the shape and atoms relaxed, the pressure changes by +0.43 and −0.35 GPa, which is a bulk modulus of 19.5 GPa. Each 1% of volume changes a by 0.87%, b by 0.24% and c by −0.12%, and the angles too.", "The r²SCAN+rVV10 gap changes by −53 meV when squeezed and by +54 meV when stretched, so dE/d ln V is 2.69 eV and dE/dP is −137.7 meV per GPa.", "The least direct gap changes by −57 meV when squeezed and by +59 meV when stretched, so its dE/d ln V is 2.88 eV and its dE/dP is −147.8 meV per GPa.", "The remaining notes are on the crystal's structure and ground state.", "Another structure of this formula, one built by analogy with a form of CuBSe₂, in space group I-42d, lies 58 meV per atom below the crystal."]}, "run_times": {"this_property": ["r²SCAN+rVV10 relaxation in a fixed cell, 9 runs (8 atoms, 240 k-points): from 8 s (1 step) to 33 s (3 steps) on 16 vCPUs, summing to 2.5 min.", "r²SCAN+rVV10 single point with band energies, 3 runs (8 atoms, 60 k-points): from 21 s (bands at 57 k-points) to 23 s (bands at 74 k-points) on 4 vCPUs (Intel Xeon), summing to 67 s.", "Together these used 45 vCPU-minutes."]}}